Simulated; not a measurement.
{"formula": "Mg2NiAuN", "space_group": "P4/mmm", "property": "band gap", "method": {"name": "HSE06, without phonons or spin–orbit coupling", "program": "dft", "known_error": "In our tests HSE06 left no gap in two magnets that are measured to have one of about 1 eV or more."}, "notes": ["The calculation keeps the crystal's symmetry, so it could miss a gap that needs orbitals or charges to order, or atoms to pair.", "The remaining notes are on the crystal's structure and ground state.", "r²SCAN can give a metal moments that are too large, or that the real one lacks, and can choose the wrong order."], "caution": "Some of these results are doubtful; see the notes after them.", "structure": {"cell": {"a": 4.332, "c": 3.654}, "sites": [["Mg", "2e", 0, 0.5, 0.5], ["Ni", "1a", 0, 0, 0], ["Au", "1c", 0.5, 0.5, 0], ["N", "1b", 0, 0, 0.5]], "relaxed_in": "r²SCAN", "starting_structure": "a calculated one from the Alexandria database"}, "values": {"band_gap_eV": 0.0, "sizes_of_the_largest_moments_within_atomic_spheres_μB": {"Ni": 0.35}}, "ground_state": {"method": "r²SCAN", "program": "dft", "energy_above_hull_meV_per_atom": 109, "band_gap_eV": 0.0, "band_gap_with_spin_orbit_eV": 0.0, "magnetic_order": "antiferromagnetic"}, "notes_on_the_results": {"notes": ["HSE06's state is the lower of two that were found with the d or f orbitals filled differently, by 2 meV per atom.", "The moments change markedly in HSE06: one on Ni is 0.35 μB and has turned over, against 0.46 μB in r²SCAN."]}, "run_times": {"this_property": ["HSE06 single point with band energies (10 atoms, 120 k-points, bands at 8 k-points, spin-polarised): 73 s on 16 vCPUs (AMD EPYC).", "PBEsol+U single point, 2 runs (10 atoms, 16 k-points, spin-polarised): 7 s each on 4 vCPUs (AMD EPYC).", "PBEsol+U search for the lowest filling of the orbitals (10 atoms, 16 k-points, spin-polarised, light settings): 24 s on 4 vCPUs (AMD EPYC).", "HSE06 single point with band energies (10 atoms, 120 k-points, bands at 8 k-points, spin-polarised): 11 min on 16 vCPUs (AMD EPYC).", "Together these used 3.4 vCPU-hours."]}}